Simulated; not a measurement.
{"material": "monolayer WSSe (S side down) on W(100)", "family": "contacts to monolayer semiconductors", "design": {"channel": "S-down-WSSe", "contact": "W", "face": "(100)"}, "system": "monolayer WSSe (S side down) on W(100)", "channel": "WSSe (S side down)", "contact": "W", "contact_structure": "bcc", "contact_face": "(100)", "method": "One unstrained sheet on a slab of the contact, relaxed in r²SCAN+rVV10 by our DFT code, with 0.1 eV of Gaussian smearing, from a structure that the learned potential PET-MAD had chosen and relaxed. The free sheet's HSE06 band edges, with spin–orbit shifts from r²SCAN in VASP, are placed by the electrostatic potential at the sheet's innermost atoms. The values are the cells' weighted mean.", "check_against_measurements": {"summary": "Against published spectra of 18 monolayers on clean conductors (such as those of Bruix et al.), hole barriers were 0.20 eV off (root mean square, and 0.64 at worst), and the change from one channel to another 0.13 eV off, while three monolayer transistors' electron barriers (Xing et al. and Liu et al.) were 0.16 to 0.63 eV under the calculated ones. The change from one contact to another is much less sure: in those spectra it was 0.23 eV off, no better than predicting no change (0.20), and in devices, mostly of thicker flakes that were calculated as one sheet, it was 0.34 eV off against 0.42, a gain that rests on one laboratory's series, with only 5 of 14 large calculated changes measured at half their size or more. One more measured contact gave no result, as its relaxation didn't settle. A later comparison, with one spectrum each of MoSSe, WSSe, PtTe₂, phosphorene, arsenene and PbI₂ (such as that of Sakano et al.), was worse: their hole barriers were 0.38 eV off (0.73 for phosphorene), and a change of channel 0.41 eV, against 0.73 for predicting none. Beyond those, only the dichalcogenides of Mo and W, PtSe₂, InSe and GaSe were compared. The other properties, the metallic compounds and most of the other contacts weren't.", "properties": {"electron barrier": {"bar": "missed, with an error of 0.23 eV in a change of contact in spectra, against 0.20 for predicting no change, though it met the bar in devices and, over all the spectra, for a change of channel", "least_change_taken_as_resolved": "0.45 eV"}, "hole barrier": {"bar": "missed, with an error of 0.23 eV in a change of contact in spectra, against 0.20 for predicting no change, though it met the bar in devices and, over all the spectra, for a change of channel", "least_change_taken_as_resolved": "0.45 eV"}}, "failed": {"a barrier's change between two contacts, against spectra": "an error in a change of 0.23 eV, against a bar of 0.40 and 0.20 for predicting no change, though it beat that against devices"}}, "limits": "This is an ideal, clean and static contact to an undoped sheet, unlike a metal that is evaporated straight onto one. The free sheet's edges are moved rigidly, which leaves out the contact's screening of the gap and the mixing of their states. Barriers read from transistors can be far lower. Only pure Fe, Co and Ni have spin, and no charge density wave is looked for, though a contact's free top layer can relax into one. The sheet can shift one thin slab's work function by up to about 0.3 eV.", "notes": ["its edges are moved with the potential at its middle, so once carriers enter a band that lies on one side, the barriers can be off by about 0.3 eV"], "caution": "Some of these results are doubtful; see the notes after them.", "definitions": "The electron barrier is the sheet's conduction edge less the Fermi level, and the hole barrier the Fermi level less its valence edge. The spacing is between the two facing planes of atoms. The work of separation parts the two without letting either relax.", "free_sheet": {"structure": "Janus 2H", "lattice_A": [3.233, 3.233], "ionisation_energy_eV": 5.964, "electron_affinity_eV": 4.034}, "values": {"electron_barrier_eV": 0.558, "hole_barrier_eV": 1.372, "work_function_of_slab_underside_eV": 4.211, "vacuum_level_change_on_adding_sheet_eV": -0.376, "rigid_work_of_separation_J_per_m2": 1.977, "spacing_between_outer_planes_A": 2.23}, "cells": [{"contact_thickness": "6 planes", "contact_strains": [0.0227, -0.0338], "area_A2": 108.62, "weight": 0.5, "values": {"electron_barrier_eV": 0.563, "hole_barrier_eV": 1.367, "work_function_of_slab_underside_eV": 4.218, "vacuum_level_change_on_adding_sheet_eV": -0.38, "rigid_work_of_separation_J_per_m2": 1.977, "spacing_between_outer_planes_A": 2.23}, "largest_force_eV_per_A": 0.03, "structure_from_learned_potential": {"cell_A": [[-9.699, 0.0, 0.0], [3.233, -11.199, 0.0], [0.0, 0.0, 27.349]], "symbols": ["W", "S", "Se", "W", "S", "Se", "W", "S", "Se", "W", "S", "Se", "W", "S", "Se", "W", "S", "Se", "W", "S", "Se", "W", "S", "Se", "W", "S", "Se", "W", "S", "Se", "W", "S", "Se", "W", "S", "Se", "W", "W", "W", "W", "W", "W", "W", "W", "W", "W", "W", "W", "W", "W", "W", "W", "W", "W", "W", "W", "W", "W", "W", "W", "W", "W", "W", "W", "W", "W", "W", "W", "W", "W", "W", "W", "W", "W", "W", "W", "W", "W", "W", "W", "W", "W", "W", "W", "W", "W", "W", "W", "W", "W", "W", "W", "W", "W", "W", "W", "W", "W", "W", "W", "W", "W"], "positions_A": [[-12.977, -8.614, 18.624], [-12.905, -6.746, 17.054], [-12.925, -6.735, 20.29], [-14.565, -5.841, 18.603], [-14.574, -3.982, 17.069], [-14.566, -4.0, 20.334], [-16.17, -3.043, 18.638], [-16.236, -1.155, 17.118], [-16.225, -1.164, 20.34], [-9.789, -8.626, 18.627], [-9.665, -6.807, 17.016], [-9.72, -6.754, 20.31], [-11.286, -5.814, 18.574], [-11.309, -3.904, 17.053], [-11.311, -3.967, 20.294], [-12.968, -3.056, 18.625], [-13.04, -1.19, 17.097], [-13.001, -1.197, 20.348], [-14.618, -0.223, 18.649], [-14.632, 1.617, 17.077], [-14.621, 1.65, 20.349], [-6.547, -8.652, 18.627], [-6.472, -6.839, 17.055], [-6.49, -6.778, 20.313], [-8.094, -5.854, 18.608], [-8.069, -3.96, 17.091], [-8.104, -3.975, 20.307], [-9.706, -2.989, 18.605], [-9.752, -1.087, 17.068], [-9.748, -1.159, 20.344], [-11.397, -0.272, 18.643], [-11.46, 1.571, 17.102], [-11.403, 1.619, 20.327], [-8.152, -0.198, 18.648], [-8.159, 1.686, 17.082], [-8.142, 1.666, 20.337], [1.086, -7.062, 14.739], [0.48, -10.104, 14.782], [0.027, -0.134, 14.74], [-0.965, -3.162, 14.774], [-1.948, -6.171, 14.878], [-2.558, -9.224, 14.762], [-3.762, -1.896, 14.757], [-4.754, -4.961, 14.776], [-5.596, -8.148, 14.751], [-6.728, -1.035, 14.687], [-7.708, -4.057, 14.684], [2.233, -9.143, 13.267], [-1.895, -1.008, 13.27], [-8.682, -2.048, 13.26], [0.111, -5.1, 13.289], [-0.736, -8.144, 13.297], [-4.82, 0.016, 13.287], [-2.809, -4.082, 13.295], [-3.694, -7.141, 13.302], [-4.55, -10.192, 13.278], [-5.72, -3.042, 13.268], [-6.616, -6.093, 13.274], [0.0, 0.0, 11.606], [-0.882, -3.054, 11.606], [-7.642, -4.072, 11.606], [1.176, -7.127, 11.606], [0.294, -10.181, 11.606], [-3.821, -2.036, 11.606], [-1.763, -6.109, 11.606], [-2.645, -9.163, 11.606], [-6.76, -1.018, 11.606], [-4.702, -5.091, 11.606], [-5.584, -8.145, 11.606], [-8.67, -2.036, 10.086], [0.147, -5.091, 10.086], [-6.613, -6.109, 10.086], [2.204, -9.163, 10.086], [-1.91, -1.018, 10.086], [-2.792, -4.072, 10.086], [-0.735, -8.145, 10.086], [-4.85, 0.0, 10.086], [-5.731, -3.054, 10.086], [-3.674, -7.127, 10.086], [-4.556, -10.181, 10.086], [-7.642, -4.072, 8.405], [1.176, -7.127, 8.405], [-5.584, -8.145, 8.405], [0.0, 0.0, 8.405], [-0.882, -3.054, 8.405], [-1.763, -6.109, 8.405], [0.294, -10.181, 8.405], [-3.821, -2.036, 8.405], [-4.702, -5.091, 8.405], [-2.645, -9.163, 8.405], [-6.76, -1.018, 8.405], [-6.613, -6.109, 7.0], [2.204, -9.163, 7.0], [-4.556, -10.181, 7.0], [-8.67, -2.036, 7.0], [0.147, -5.091, 7.0], [-0.735, -8.145, 7.0], [-1.91, -1.018, 7.0], [-2.792, -4.072, 7.0], [-3.674, -7.127, 7.0], [-4.85, 0.0, 7.0], [-5.731, -3.054, 7.0]]}, "structure_after_dft": {"cell_A": [[-9.699, 0.0, 0.0], [3.233, -11.199, 0.0], [0.0, 0.0, 27.349]], "symbols": ["W", "S", "Se", "W", "S", "Se", "W", "S", "Se", "W", "S", "Se", "W", "S", "Se", "W", "S", "Se", "W", "S", "Se", "W", "S", "Se", "W", "S", "Se", "W", "S", "Se", "W", "S", "Se", "W", "S", "Se", "W", "W", "W", "W", "W", "W", "W", "W", "W", "W", "W", "W", "W", "W", "W", "W", "W", "W", "W", "W", "W", "W", "W", "W", "W", "W", "W", "W", "W", "W", "W", "W", "W", "W", "W", "W", "W", "W", "W", "W", "W", "W", "W", "W", "W", "W", "W", "W", "W", "W", "W", "W", "W", "W", "W", "W", "W", "W", "W", "W", "W", "W", "W", "W", "W", "W"], "positions_A": [[-13.015, -8.612, 18.59], [-12.923, -6.741, 17.001], [-12.939, -6.72, 20.239], [-14.594, -5.855, 18.556], [-14.595, -3.982, 17.008], [-14.596, -4.006, 20.285], [-16.179, -3.039, 18.595], [-16.231, -1.132, 17.072], [-16.265, -1.164, 20.297], [-9.825, -8.63, 18.602], [-9.698, -6.849, 16.938], [-9.737, -6.74, 20.241], [-11.301, -5.8, 18.516], [-11.366, -3.895, 16.967], [-11.335, -3.964, 20.234], [-12.996, -3.049, 18.594], [-13.065, -1.177, 17.036], [-13.026, -1.197, 20.322], [-14.633, -0.228, 18.629], [-14.66, 1.604, 17.033], [-14.658, 1.65, 20.312], [-6.565, -8.647, 18.56], [-6.466, -6.867, 16.912], [-6.516, -6.783, 20.248], [-8.098, -5.89, 18.525], [-8.06, -3.957, 17.033], [-8.147, -3.99, 20.212], [-9.746, -2.989, 18.524], [-9.771, -1.046, 16.999], [-9.756, -1.172, 20.273], [-11.42, -0.282, 18.616], [-11.496, 1.562, 17.047], [-11.415, 1.623, 20.277], [-8.172, -0.167, 18.596], [-8.182, 1.7, 16.969], [-8.177, 1.68, 20.288], [1.063, -7.053, 14.74], [0.527, -10.08, 14.796], [-0.006, -0.172, 14.739], [-0.955, -3.157, 14.781], [-1.955, -6.21, 14.921], [-2.541, -9.261, 14.761], [-3.772, -1.888, 14.751], [-4.746, -4.945, 14.771], [-5.584, -8.142, 14.791], [-6.725, -1.04, 14.724], [-7.706, -4.038, 14.704], [2.244, -9.134, 13.264], [-1.901, -1.014, 13.26], [-8.67, -2.05, 13.259], [0.118, -5.094, 13.287], [-0.736, -8.147, 13.287], [-4.825, 0.008, 13.282], [-2.804, -4.083, 13.287], [-3.698, -7.153, 13.299], [-4.549, -10.204, 13.293], [-5.722, -3.043, 13.27], [-6.623, -6.085, 13.286], [0.0, 0.0, 11.642], [-0.882, -3.054, 11.642], [-7.642, -4.072, 11.642], [1.176, -7.127, 11.642], [0.294, -10.181, 11.642], [-3.821, -2.036, 11.642], [-1.763, -6.109, 11.642], [-2.645, -9.163, 11.642], [-6.76, -1.018, 11.642], [-4.702, -5.091, 11.642], [-5.584, -8.145, 11.642], [-8.67, -2.036, 10.104], [0.147, -5.091, 10.104], [-6.613, -6.109, 10.104], [2.204, -9.163, 10.104], [-1.91, -1.018, 10.104], [-2.792, -4.072, 10.104], [-0.735, -8.145, 10.104], [-4.85, 0.0, 10.104], [-5.731, -3.054, 10.104], [-3.674, -7.127, 10.104], [-4.556, -10.181, 10.104], [-7.642, -4.072, 8.464], [1.176, -7.127, 8.464], [-5.584, -8.145, 8.464], [0.0, 0.0, 8.464], [-0.882, -3.054, 8.464], [-1.763, -6.109, 8.464], [0.294, -10.181, 8.464], [-3.821, -2.036, 8.464], [-4.702, -5.091, 8.464], [-2.645, -9.163, 8.464], [-6.76, -1.018, 8.464], [-6.613, -6.109, 7.053], [2.204, -9.163, 7.053], [-4.556, -10.181, 7.053], [-8.67, -2.036, 7.053], [0.147, -5.091, 7.053], [-0.735, -8.145, 7.053], [-1.91, -1.018, 7.053], [-2.792, -4.072, 7.053], [-3.674, -7.127, 7.053], [-4.85, 0.0, 7.053], [-5.731, -3.054, 7.053]]}}, {"contact_thickness": "7 planes", "contact_strains": [0.0227, -0.0338], "area_A2": 108.62, "weight": 0.5, "values": {"electron_barrier_eV": 0.553, "hole_barrier_eV": 1.377, "work_function_of_slab_underside_eV": 4.204, "vacuum_level_change_on_adding_sheet_eV": -0.373, "rigid_work_of_separation_J_per_m2": 1.977, "spacing_between_outer_planes_A": 2.229}, "largest_force_eV_per_A": 0.029, "structure_from_learned_potential": {"cell_A": [[-9.699, 0.0, 0.0], [3.233, -11.199, 0.0], [0.0, 0.0, 28.941]], "symbols": ["W", "S", "Se", "W", "S", "Se", "W", "S", "Se", "W", "S", "Se", "W", "S", "Se", "W", "S", "Se", "W", "S", "Se", "W", "S", "Se", "W", "S", "Se", "W", "S", "Se", "W", "S", "Se", "W", "S", "Se", "W", "W", "W", "W", "W", "W", "W", "W", "W", "W", "W", "W", "W", "W", "W", "W", "W", "W", "W", "W", "W", "W", "W", "W", "W", "W", "W", "W", "W", "W", "W", "W", "W", "W", "W", "W", "W", "W", "W", "W", "W", "W", "W", "W", "W", "W", "W", "W", "W", "W", "W", "W", "W", "W", "W", "W", "W", "W", "W", "W", "W", "W", "W", "W", "W", "W", "W", "W", "W", "W", "W", "W", "W", "W", "W", "W", "W"], "positions_A": [[-9.355, -15.51, 20.244], [-9.37, -13.671, 18.67], [-9.361, -13.637, 21.941], [-10.951, -12.705, 20.214], [-10.882, -10.838, 18.64], [-10.901, -10.824, 21.877], [-12.542, -9.93, 20.19], [-12.545, -8.068, 18.659], [-12.538, -8.09, 21.924], [-6.134, -15.562, 20.236], [-6.199, -13.718, 18.694], [-6.142, -13.669, 21.919], [-7.762, -12.713, 20.218], [-7.642, -10.898, 18.598], [-7.696, -10.841, 21.898], [-9.261, -9.905, 20.161], [-9.285, -7.994, 18.637], [-9.284, -8.059, 21.882], [-10.94, -7.144, 20.216], [-11.01, -5.276, 18.69], [-10.971, -5.287, 21.941], [-2.891, -15.488, 20.239], [-2.902, -13.605, 18.67], [-2.884, -13.623, 21.927], [-4.522, -12.743, 20.216], [-4.448, -10.933, 18.638], [-4.466, -10.867, 21.9], [-6.07, -9.944, 20.194], [-6.041, -8.049, 18.68], [-6.078, -8.066, 21.894], [-7.68, -7.08, 20.194], [-7.725, -5.177, 18.655], [-7.719, -5.252, 21.934], [-4.442, -7.132, 20.229], [-4.506, -5.242, 18.71], [-4.498, -5.254, 21.932], [1.093, -7.233, 16.377], [0.106, -10.24, 16.496], [-0.088, 0.067, 16.34], [-0.695, -2.979, 16.38], [-1.709, -5.966, 16.352], [-2.695, -9.037, 16.372], [-3.735, -2.097, 16.358], [-4.674, -5.108, 16.284], [-5.654, -8.13, 16.283], [-6.772, -1.021, 16.347], [-7.617, -4.21, 16.34], [2.169, -9.171, 14.872], [-1.911, -1.015, 14.882], [-8.643, -2.017, 14.852], [0.162, -5.081, 14.853], [-0.75, -8.152, 14.878], [-4.867, -0.012, 14.887], [-2.763, -4.056, 14.867], [-3.663, -7.114, 14.848], [-4.558, -10.165, 14.855], [-5.725, -3.063, 14.858], [-6.624, -6.121, 14.84], [0.0, 0.0, 13.222], [-0.882, -3.054, 13.222], [-7.642, -4.072, 13.222], [1.176, -7.127, 13.222], [0.294, -10.181, 13.222], [-3.821, -2.036, 13.222], [-1.763, -6.109, 13.222], [-2.645, -9.163, 13.222], [-6.76, -1.018, 13.222], [-4.702, -5.091, 13.222], [-5.584, -8.145, 13.222], [-8.67, -2.036, 11.646], [0.147, -5.091, 11.646], [-6.613, -6.109, 11.646], [2.204, -9.163, 11.646], [-1.91, -1.018, 11.646], [-2.792, -4.072, 11.646], [-0.735, -8.145, 11.646], [-4.85, 0.0, 11.646], [-5.731, -3.054, 11.646], [-3.674, -7.127, 11.646], [-4.556, -10.181, 11.646], [-7.642, -4.072, 10.073], [1.176, -7.127, 10.073], [-5.584, -8.145, 10.073], [0.0, 0.0, 10.073], [-0.882, -3.054, 10.073], [-1.763, -6.109, 10.073], [0.294, -10.181, 10.073], [-3.821, -2.036, 10.073], [-4.702, -5.091, 10.073], [-2.645, -9.163, 10.073], [-6.76, -1.018, 10.073], [-6.613, -6.109, 8.421], [2.204, -9.163, 8.421], [-4.556, -10.181, 8.421], [-8.67, -2.036, 8.421], [0.147, -5.091, 8.421], [-0.735, -8.145, 8.421], [-1.91, -1.018, 8.421], [-2.792, -4.072, 8.421], [-3.674, -7.127, 8.421], [-4.85, 0.0, 8.421], [-5.731, -3.054, 8.421], [-5.584, -8.145, 7.0], [0.0, 0.0, 7.0], [-6.76, -1.018, 7.0], [-7.642, -4.072, 7.0], [1.176, -7.127, 7.0], [0.294, -10.181, 7.0], [-0.882, -3.054, 7.0], [-1.763, -6.109, 7.0], [-2.645, -9.163, 7.0], [-3.821, -2.036, 7.0], [-4.702, -5.091, 7.0]]}, "structure_after_dft": {"cell_A": [[-9.699, 0.0, 0.0], [3.233, -11.199, 0.0], [0.0, 0.0, 28.941]], "symbols": ["W", "S", "Se", "W", "S", "Se", "W", "S", "Se", "W", "S", "Se", "W", "S", "Se", "W", "S", "Se", "W", "S", "Se", "W", "S", "Se", "W", "S", "Se", "W", "S", "Se", "W", "S", "Se", "W", "S", "Se", "W", "W", "W", "W", "W", "W", "W", "W", "W", "W", "W", "W", "W", "W", "W", "W", "W", "W", "W", "W", "W", "W", "W", "W", "W", "W", "W", "W", "W", "W", "W", "W", "W", "W", "W", "W", "W", "W", "W", "W", "W", "W", "W", "W", "W", "W", "W", "W", "W", "W", "W", "W", "W", "W", "W", "W", "W", "W", "W", "W", "W", "W", "W", "W", "W", "W", "W", "W", "W", "W", "W", "W", "W", "W", "W", "W", "W"], "positions_A": [[-9.363, -15.523, 20.226], [-9.393, -13.688, 18.635], [-9.386, -13.643, 21.908], [-10.984, -12.704, 20.192], [-10.894, -10.84, 18.605], [-10.899, -10.814, 21.841], [-12.556, -9.956, 20.16], [-12.553, -8.084, 18.602], [-12.558, -8.098, 21.876], [-6.151, -15.568, 20.201], [-6.231, -13.73, 18.628], [-6.144, -13.674, 21.873], [-7.781, -12.728, 20.194], [-7.672, -10.951, 18.527], [-7.699, -10.835, 21.831], [-9.266, -9.895, 20.109], [-9.337, -8.001, 18.543], [-9.295, -8.06, 21.825], [-10.95, -7.146, 20.184], [-11.029, -5.269, 18.628], [-10.982, -5.293, 21.912], [-2.898, -15.46, 20.185], [-2.916, -13.599, 18.548], [-2.913, -13.616, 21.88], [-4.538, -12.752, 20.145], [-4.428, -10.965, 18.492], [-4.484, -10.885, 21.837], [-6.064, -9.992, 20.108], [-6.024, -8.062, 18.627], [-6.109, -8.089, 21.794], [-7.716, -7.096, 20.103], [-7.738, -5.143, 18.588], [-7.719, -5.274, 21.851], [-4.44, -7.131, 20.182], [-4.49, -5.225, 18.667], [-4.532, -5.261, 21.89], [1.112, -7.166, 16.37], [0.08, -10.274, 16.503], [-0.061, 0.053, 16.338], [-0.673, -2.966, 16.37], [-1.729, -5.988, 16.346], [-2.692, -8.997, 16.362], [-3.708, -2.152, 16.36], [-4.668, -5.091, 16.323], [-5.618, -8.147, 16.299], [-6.784, -1.018, 16.381], [-7.645, -4.247, 16.327], [2.172, -9.172, 14.881], [-1.909, -1.016, 14.878], [-8.632, -2.011, 14.849], [0.154, -5.089, 14.844], [-0.745, -8.149, 14.87], [-4.876, -0.022, 14.879], [-2.765, -4.062, 14.858], [-3.668, -7.109, 14.846], [-4.562, -10.151, 14.858], [-5.723, -3.076, 14.869], [-6.61, -6.129, 14.84], [0.0, 0.0, 13.245], [-0.882, -3.054, 13.245], [-7.642, -4.072, 13.245], [1.176, -7.127, 13.245], [0.294, -10.181, 13.245], [-3.821, -2.036, 13.245], [-1.763, -6.109, 13.245], [-2.645, -9.163, 13.245], [-6.76, -1.018, 13.245], [-4.702, -5.091, 13.245], [-5.584, -8.145, 13.245], [-8.67, -2.036, 11.671], [0.147, -5.091, 11.671], [-6.613, -6.109, 11.671], [2.204, -9.163, 11.671], [-1.91, -1.018, 11.671], [-2.792, -4.072, 11.671], [-0.735, -8.145, 11.671], [-4.85, 0.0, 11.671], [-5.731, -3.054, 11.671], [-3.674, -7.127, 11.671], [-4.556, -10.181, 11.671], [-7.642, -4.072, 10.094], [1.176, -7.127, 10.094], [-5.584, -8.145, 10.094], [0.0, 0.0, 10.094], [-0.882, -3.054, 10.094], [-1.763, -6.109, 10.094], [0.294, -10.181, 10.094], [-3.821, -2.036, 10.094], [-4.702, -5.091, 10.094], [-2.645, -9.163, 10.094], [-6.76, -1.018, 10.094], [-6.613, -6.109, 8.472], [2.204, -9.163, 8.472], [-4.556, -10.181, 8.472], [-8.67, -2.036, 8.472], [0.147, -5.091, 8.472], [-0.735, -8.145, 8.472], [-1.91, -1.018, 8.472], [-2.792, -4.072, 8.472], [-3.674, -7.127, 8.472], [-4.85, 0.0, 8.472], [-5.731, -3.054, 8.472], [-5.584, -8.145, 7.052], [0.0, 0.0, 7.052], [-6.76, -1.018, 7.052], [-7.642, -4.072, 7.052], [1.176, -7.127, 7.052], [0.294, -10.181, 7.052], [-0.882, -3.054, 7.052], [-1.763, -6.109, 7.052], [-2.645, -9.163, 7.052], [-3.821, -2.036, 7.052], [-4.702, -5.091, 7.052]]}}], "notes_on_the_results": {"notes": ["the sheet is polar, so its ionisation energy and affinity are those of the side that faces the contact; on the free sheet's far side the vacuum level differs from that side's by −0.71 eV, in r²SCAN", "the sheet is chemically bound, by over 1 J/m², so mixed states may lie in its gap, and the barriers only say where the free sheet's edges would lie"]}, "run_times": ["starting structure from the learned potential PET-MAD, 2 runs (102 to 113 atoms): 64 to 83 s each on 16 vCPUs (AMD EPYC, Intel Xeon).", "r²SCAN+rVV10 relaxation in our DFT code, 2 runs (102 to 113 atoms): 820 to 938 s each on 60 vCPUs (AMD EPYC, Intel Xeon).", "r²SCAN+rVV10 single point in our DFT code, 2 runs (102 to 113 atoms): 244 to 323 s each on 60 vCPUs (AMD EPYC, Intel Xeon).", "r²SCAN+rVV10 single points on the whole and its two parts in our DFT code, 2 runs (102 to 113 atoms): 135 to 202 s each on 60 vCPUs (AMD EPYC)."]}